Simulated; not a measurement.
{"formula": "CaGeF6", "space_group": "P312", "property": "band gap", "method": {"name": "HSE06, without phonons or spin–orbit coupling, but for the values that name the coupling", "program": "dft"}, "caution": "The crystal's structure or ground state is in some doubt; see the notes after the results.", "structure": {"cell": {"a": 5.081, "c": 4.849}, "sites": [["Ca", "1a", 0, 0, 0], ["Ge", "1d", "1/3", "2/3", 0.5], ["F", "6l", 0.0474, 0.3768, 0.2833]], "relaxed_in": "r²SCAN", "starting_structure": "a calculated one from the Alexandria database"}, "values": {"band_gap_eV": 8.92, "gap_type": "indirect", "valence_top_at": "M", "conduction_bottom_at": "Γ", "least_direct_gap_eV": 8.96, "least_direct_gap_at": "Γ", "band_gap_with_spin_orbit_eV": 8.92}, "ground_state": {"method": "r²SCAN", "program": "dft", "energy_above_hull_meV_per_atom": 7, "band_gap_eV": 7.41, "magnetic_order": "none"}, "notes_on_the_results": {"notes": ["Spin–orbit coupling doesn't change the gap in r²SCAN on this structure, and so is taken not to change HSE06's.", "The remaining notes are on the crystal's structure and ground state.", "The crystal lies 7 meV per atom above another structure of this formula, one built by analogy with a form of CaSnF₆, in space group R-3."], "on_the_method": {"known_error": "In our tests on 19 halides to which it gave over 6 eV, HSE06 was 2 eV narrower than the measured gap on average."}}, "run_times": {"this_property": ["HSE06 single point with band energies (8 atoms, 4×4×4 k-mesh, bands at 1 k-point): 9 s on 16 vCPUs (AMD EPYC).", "r²SCAN+SOC single point with band energies (8 atoms, 96 k-points, with a search for the band edges over many further k-points): 8 s on 16 vCPUs (AMD EPYC).", "Together these used 4.5 vCPU-minutes.", "Of these, the runs added for a study of the band edges with spin–orbit coupling (methods run: r²SCAN+SOC) used 2.1 vCPU-minutes.", "A calculation may also rest on runs that weren't added for it."]}}